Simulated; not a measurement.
{"formula": "CaTcO4", "space_group": "I4_1/a", "property": "band gap", "method": {"name": "HSE06, without phonons or spin–orbit coupling", "program": "dft", "known_error": "In our one test on a magnet of a 4d or 5d metal HSE06's gap was about 2 eV wider than the measured one, and in 44 magnetic insulators of 3d metals it missed by 0.7 eV on average."}, "notes": ["HSE06's band edges were sought on its k-mesh, at points where the ground state's bands lie at or near their edges, and where its own levels pointed to a narrower gap. So a place that symmetry doesn't fix is usually taken from those bands, and is only rough.", "An atomic sphere holds only a third to three quarters of a 4d or 5d ion's spin.", "Coordinates of k are in the reciprocal axes of the conventional cell.", "The remaining notes are on the crystal's structure and ground state.", "r²SCAN can choose the wrong magnetic order, or give one to a crystal that really has none."], "caution": "Some of these results are doubtful; see the notes after them.", "values": {"band_gap_eV": 1.76, "gap_type": "indirect", "valence_top_at": "near k = (0.06, 0.49, 0)", "conduction_bottom_at": "zone-boundary point k = (0, 0, 1)", "least_direct_gap_eV": 2.02, "least_direct_gap_at": "near k = (0, 0, 0.5)", "sizes_of_the_largest_moments_within_atomic_spheres_μB": {"Tc": 0.43}}, "structure": {"origin_choice": 2, "cell": {"a": 5.207, "c": 11.466}, "sites": [["Ca", "4a", 0, 0.25, 0.125], ["Tc", "4b", 0, 0.25, 0.625], ["O", "16f", 0.1525, -0.0007, 0.2959]], "relaxed_in": "r²SCAN", "starting_structure": "a calculated one from the Open Quantum Materials Database"}, "ground_state": {"method": "r²SCAN", "program": "dft", "energy_above_hull_meV_per_atom": 0, "band_gap_eV": 0.38, "magnetic_order": "antiferromagnetic"}, "notes_on_the_results": {"notes": ["HSE06 can hold up moments and open a false gap in a compound of a 4d or 5d metal that is really a metal, as many ruthenates and molybdates are."]}, "run_times": {"this_property": ["HSE06 single point with band energies (12 atoms, 4×4×4 k-mesh, bands at 3 k-points, spin-polarised): 44 s on 16 vCPUs (Intel Xeon)."]}}